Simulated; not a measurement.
{"fragment": "IrF2", "formula": "IrF2", "face": "IrSi(011)", "about": "Part of a network of reactions for the thermal atomic layer deposition of IrSi on itself. The slab was cut from the crystal at rev-vdW-DF2's lattice (a = 5.556, b = 3.295, c = 6.265 Å), and is 7.4 Å thick, with its lowest 50% of atoms held and Si outermost. In rev-vdW-DF2 it had the lowest surface energy, by only 1 to 3%, of 38 endings of 9 low-index faces that aren't polar, each in its smallest cell, at chemical potentials midway between those of the film's equilibria with its two neighbouring solids. In rev-vdW-DF2's tests of this slab with Cl, CO and an adatom, a finer k-mesh than the energies' moved an energy of adsorption by up to 0.03 eV (1.6%), and more held layers by 0.07 eV (4.1%), where the percentages are of those energies' mean size.", "method": "Plane-wave PAW DFT. rev-vdW-DF2 made the structures and vibrations, from starts that learned potentials proposed, and r²SCAN+rVV10, optB88-vdW and RPBE are single points on those structures. optB88-vdW is close kin to rev-vdW-DF2, so their agreement shows little, and RPBE has no dispersion, so it binds large fragments too weakly. A star marks what is adsorbed. Each fragment is alone in its cell on a clean face, where a film that grows is crowded and rough. Energies are electronic, with no zero-point energy unless they say so. The slab is Ir48Si48, with its lowest 48 atoms held, in a cell of 1.57 nm² by 22.5 Å, with a dipole correction. Its k-mesh is 2×2 shifted for structures and 2×2 shifted for energies, which are extrapolated from a Gaussian smearing of 0.2 eV. Each energy had a search for lower electronic states. rev-vdW-DF2's also tested for a magnet, and the other methods have spin only where it found one. Free molecules and solids were relaxed in rev-vdW-DF2 too, in cells and meshes of their own, and each method has one cutoff for them and the slab. Atoms count as bonded within 1.22 times the sum of their covalent radii plus 0.1 Å, and hollows of different stacking aren't told apart. Wavenumbers are with the slab held still, so by the reduced mass the stretch of a bond to one of its atoms is too low, by up to about half where that atom is much the lighter.", "search": "The learned potential PET-MAD relaxed 112 starts, which were made by docking it at random sites. It then tried 64 changes to the lowest. Another learned potential relaxed 144 more starts. DFT relaxed 6 of the proposed structures.", "known_errors": ["Against 9 binding energies of H, O and small molecules on Ru, Rh and Ir, derived from measurements, the mean absolute error was 0.33 eV (29% of the mean size) in rev-vdW-DF2, 0.49 (43%) in r²SCAN+rVV10, 0.33 (29%) in optB88-vdW and 0.29 (25%) in RPBE. In rev-vdW-DF2, all of them were too strong. RPBE's error is mostly that of NH₃ and two alkanes, which it binds too weakly or not at all. In rev-vdW-DF2, 7 differences between them of over 0.2 eV (0.61 on average) were 25% off, and 100% had the right sign. So rev-vdW-DF2 missed our pass mark (0.2 eV and 25%, with differences under 50% off and 85% right in sign). Trends between faces are barely tested. No measured case had a halogen, a precursor or a large ligand, or was on Mo or a compound.", "In all 26 whole reactions that were checked against tabulated enthalpies (of metal halides, carbonyls and RuO₄), all four methods put the way from the gaseous precursor to the film too far uphill, by a mean 1.6 to 1.9 eV a molecule (47% to 57% of the mean size). Their spread doesn't show this error, and how it's shared among the steps is unknown.", "A random 75 early fragments were searched again, about three times as hard and from another seed. In rev-vdW-DF2 that found a state over 0.1 eV lower (3% of a mean formation energy) in 6 of them, by at most 0.8 eV. The larger ones among them had had about 50 to 65 starts on PET-MAD, where later ones have 112."], "first_starts_that_became_something_else_on_PET-MAD": {"IrF* + F*": 48, "Ir* + 2 F*": 8}, "formation_energy_eV": {"reaction": "Ir(solid) + 2 HF(g) → IrF2* + H2(g)", "rev-vdW-DF2": 1.06, "r²SCAN+rVV10": 0.84, "optB88-vdW": 0.92, "RPBE": 1.03, "range": "0.22 eV, 23% of their mean size (0.22 eV without RPBE)", "signs": "agree"}, "in_rev-vdW-DF2": {"bonded": "Ir to 2 Ir and 2 Si", "bonds_to_the_slab_Å": {"Ir1–Si(s)": [2.31, 2.31], "Ir1–Ir(s)": [2.78, 2.81]}, "own_bonds_Å": {"Ir1–F2": 1.94, "Ir1–F3": 1.93}, "bader_charge_e": -1.1, "bader_charges_e": {"Ir1": 0.01, "F2": -0.56, "F3": -0.56}, "work_function_eV": {"clean": 4.95, "with_it": 5.9}, "d_band_centre_of_the_bonded_atoms_when_clean_eV": -2.11, "moment_of_the_cell_μB": 0.23, "largest_move_of_a_slab_atom_Å": 0.2, "wavenumbers_cm-1": "38 52 77 92 144 156 188 533 571", "poses_and_their_eV_above_it_on_the_structures_mesh": [["Ir to 2 Ir and 2 Si", 0.0], ["Ir to 2 Ir; F to 1 Si (×2)", 0.16], ["Ir to 2 Ir and 2 Si; F to 1 Si (×2)", 0.32]], "structure_Å": "Ir1 0.00 0.00 1.54; F2 1.04 -0.77 2.99; F3 -1.08 0.80 2.92; Ir(s) -0.89 0.82 -1.00; Ir(s) 1.12 -1.15 -0.74; Si(s) -1.18 -1.37 0.10; Si(s) 1.33 1.18 0.07"}, "doubts": ["Some of these results are doubtful; see the notes after them."], "notes_on_the_results": {"doubts": ["In DFT 3 of its 6 starts didn't stay whole, and the lowest of those became IrF* + F*, so this minimum may be a high and short-lived one, whose energy is no guide to how strongly the face binds it."]}, "run_times": ["a search for a fragment's poses with the learned potential PET-MAD (99 atoms): 464 s on 16 vCPUs (Intel Xeon).", "relaxations with a learned potential, and not DFT (99 atoms): 21 s on one shared H100.", "rev-vdW-DF2 relaxation of a slab, 7 runs (96 to 99 atoms): 55 to 1,686 s each on 16 vCPUs (AMD EPYC, Intel Xeon).", "rev-vdW-DF2 single point on a slab, with a search for lower electronic states, 3 runs (96 to 99 atoms): 24 to 720 s each on 16 vCPUs (AMD EPYC).", "r²SCAN+rVV10 single point on a slab, with a search for lower electronic states, 2 runs (96 to 99 atoms): 126 to 637 s each on 16 vCPUs (AMD EPYC).", "optB88-vdW single point on a slab, with a search for lower electronic states, 2 runs (96 to 99 atoms): 24 to 641 s each on 16 vCPUs (AMD EPYC).", "RPBE single point on a slab, with a search for lower electronic states, 2 runs (96 to 99 atoms): 22 to 288 s each on 16 vCPUs (AMD EPYC).", "rev-vdW-DF2 force constants of an adsorbate by finite differences in the DFT code (99 atoms): 610 s on 16 vCPUs (AMD EPYC)."]}